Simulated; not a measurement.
{"material": "amorphous SiO₂/largely crystalline HfO₂ with an oxide layer of 50% Li and 50% Lu", "family": "dipole layers between amorphous silica and largely crystalline hafnia", "design": {"dopant": "Li", "codopant": "Lu", "share": 50}, "added_cations_1e14_per_cm2": {"Li": 3.63, "Lu": 3.63}, "method": "Learned potentials made this structure. NEP89 quenched the two films, and PET-MAD relaxed them, and then, with every mass set to 25 u, melted the middle of the stack at 5000 K, held it at 3200 K for 4.5 ps, cooled it to 1400 K in 9 ps and then to 100 K, and relaxed it. r²SCAN at 500 eV (PAW, Γ point, dipole correction) then relaxed it for up to 12 steps, towards 0.12 eV/Å. Atoms tagged 0 stayed where the potentials put them, and those tagged 2 moved as one body. The undoped stacks' and crystalline oxides' values were calculated beforehand in the DFT code, with the same PAW files. A threshold shift is the vacuum step of a blank, which is the same stack with a layer of HfO₂, less this stack's.", "check_against_measurements": "This method missed its check: for six elements, differences between mean shifts were 0.32 V off, where 0.25 was allowed and predicting no change gives 0.44. That supports a large change's direction, and not its size. The other quantities are unchecked. No measured shift was compared for Li. No measured shift was compared for Lu.", "limits": "There is no silicon channel, gate metal or fixed charge, and the layer was put at the interface by hand. The potentials have no explicit long-range electrostatics. PET-MAD's energies favour large dipoles more than r²SCAN's do, so it probably exaggerates differences between layers. The slab's free faces can set its gap. The melt's height is fixed by an assumed volume for each oxide, which the added thickness mostly repeats.", "note": "This is one small glass. Its step scatters from glass to glass by 0.6 to 1.2 V, depending on the layer, so only the mean of many is a prediction. A state's shares are as the DFT code divides it among the atoms, and another division would give other shares.", "zero_of_the_shifts": "The blank only adds HfO₂ to HfO₂, which should shift nothing, yet its vacuum step lies 0.26 ± 0.05 V from that of the stack with no layer, for an unknown cause. So the zero of these shifts is unsure by about that much, and those from the blank were mostly more negative than the measured ones.", "threshold_shift_of_all_cells_V": {"mean": -0.632, "standard_error": 0.084, "cells": 128, "mean_from_the_stack_with_no_layer": -0.367}, "r2SCAN": {"vacuum_step_hafnia_less_silica_eV": -0.708, "slab_gap_eV": 3.995, "highest_filled_state_shares": {"Si": 0.0, "O": 0.9, "Hf": 0.03, "Lu": 0.06, "Li": 0.0}, "lowest_empty_state_shares": {"Si": 0.0, "O": 0.41, "Hf": 0.58, "Lu": 0.02, "Li": 0.0}, "threshold_shift_V": -0.892, "largest_force_left_eV_per_angstrom": 0.106, "dopants": {"Li": {"effective_coordination_number": 3.36, "oxygen_bond_angstrom": 2.009, "share_of_its_oxygens_on_Si": 0.75, "share_of_its_oxygens_on_Hf": 0.67}, "Lu": {"effective_coordination_number": 5.14, "oxygen_bond_angstrom": 2.206, "share_of_its_oxygens_on_Si": 0.2, "share_of_its_oxygens_on_Hf": 0.9}}, "Si_O_Si_bridges": 42, "oxygens_on_one_Si": 12, "O_O_bonds": 0}, "structure_from_the_learned_potentials": {"cell_angstrom": [10.5, 10.5, 28.0], "elements": "Si Si Si Si O Si O O O O O O O O Si O Si O O O O Si Si O Si O Si Si O Si O Si O O Si O O Si Si O Si O O O Si O Si O O O O O O O O Si O O O Si O O O O O O Si O O O Si O O O O Hf Hf Hf O O Hf O Hf O Hf O O Hf O O Hf Hf O O Hf Hf O O Hf Hf O O O O Hf O O Hf O Hf O O Hf O O O O O O O Hf O O O O Hf Hf O O O O O Hf Hf O O O O O O O O Hf Hf O Lu O Lu O O O Li O Li O O Lu Li Lu Li", "tags": "1011010101001010100110011001000000101001000111001101111100101101010111101222222221111221111221211111112211122121212122121112112122111222121222221111111111111111", "positions_angstrom": [[4.977, 0.016, 11.777], [0.029, 0.477, 6.248], [4.116, 2.763, 11.372], [1.502, 2.616, 9.651], [0.359, 4.674, 5.608], [10.36, 1.746, 11.988], [9.82, 3.483, 7.63], [0.722, 1.153, 13.165], [0.684, 6.24, 7.818], [8.014, 8.767, 12.031], [0.181, 1.954, 5.596], [3.672, 9.9, 7.9], [0.381, 6.803, 10.331], [10.15, 7.222, 5.619], [5.863, 3.653, 9.143], [7.643, 7.976, 5.697], [0.061, 5.662, 9.174], [6.54, 6.491, 7.495], [8.519, 3.264, 5.328], [4.323, 10.157, 10.345], [10.347, 8.232, 14.048], [5.299, 6.483, 8.507], [2.772, 0.63, 7.298], [4.191, 1.388, 12.261], [8.026, 10.21, 11.314], [7.267, 3.893, 7.55], [9.726, 9.904, 8.768], [5.433, 4.42, 13.481], [4.418, 3.445, 7.999], [9.18, 8.419, 6.124], [9.658, 9.838, 5.448], [4.358, 3.107, 6.429], [4.987, 6.878, 5.417], [2.139, 1.494, 8.526], [10.189, 4.101, 13.678], [1.559, 10.446, 6.456], [2.054, 9.345, 14.884], [0.732, 6.16, 6.188], [6.57, 6.749, 5.907], [5.153, 7.947, 9.193], [3.713, 6.039, 6.079], [9.44, 8.628, 7.743], [3.912, 6.239, 7.683], [5.267, 2.646, 10.258], [3.939, 9.041, 9.267], [4.424, 4.072, 12.266], [8.556, 4.02, 8.505], [9.779, 0.637, 7.692], [8.932, 0.899, 12.014], [6.176, 4.034, 16.501], [2.232, 6.563, 5.686], [0.377, 1.738, 10.427], [5.612, 5.238, 9.503], [1.435, 8.578, 12.079], [7.557, 3.356, 9.658], [1.239, 8.234, 10.498], [7.074, 5.351, 5.257], [8.817, 5.601, 8.828], [0.222, 0.031, 18.875], [9.993, 3.36, 6.019], [0.796, 4.183, 9.487], [2.685, 2.956, 10.685], [3.708, 4.437, 5.731], [0.442, 9.437, 9.733], [3.584, 1.677, 6.34], [6.378, 5.748, 13.409], [7.146, 3.866, 5.925], [4.47, 4.883, 14.738], [2.661, 8.16, 9.749], [8.456, 10.154, 9.747], [1.438, 8.298, 13.744], [5.812, 2.971, 5.695], [9.988, 3.337, 12.26], [0.655, 6.605, 22.69], [7.658, 6.604, 22.683], [4.158, 10.486, 21.213], [5.907, 2.65, 22.313], [7.657, 10.487, 21.214], [5.907, 4.121, 20.92], [9.409, 6.649, 20.728], [9.406, 2.65, 22.32], [5.791, 6.319, 17.606], [9.602, 6.822, 15.35], [7.37, 1.61, 17.378], [0.949, 10.007, 16.989], [5.908, 6.648, 20.728], [9.408, 4.121, 20.929], [2.585, 5.398, 15.232], [7.507, 4.637, 19.163], [4.016, 5.267, 19.142], [6.031, 7.908, 18.793], [7.658, 5.235, 21.21], [7.653, 3.798, 22.74], [0.742, 5.517, 19.119], [0.658, 5.237, 21.216], [6.449, 2.145, 15.67], [9.631, 0.516, 16.596], [2.921, 10.348, 17.444], [5.642, 4.275, 18.454], [0.556, 3.304, 16.24], [9.908, 3.15, 17.892], [4.862, 9.335, 12.82], [2.404, 1.401, 20.731], [2.406, 9.374, 20.929], [9.051, 1.338, 18.37], [0.383, 5.473, 16.304], [6.016, 9.151, 17.25], [0.655, 10.488, 21.216], [5.909, 1.398, 20.73], [6.365, 6.021, 15.72], [2.403, 6.652, 20.732], [4.621, 1.414, 15.676], [4.157, 5.236, 21.212], [7.482, 0.677, 14.732], [4.159, 6.602, 22.686], [7.742, 7.782, 14.978], [9.406, 9.372, 20.924], [4.158, 3.795, 22.739], [1.257, 4.089, 14.238], [5.908, 9.37, 20.924], [3.369, 1.832, 17.093], [8.081, 10.049, 18.995], [2.887, 6.76, 16.666], [0.657, 1.355, 22.691], [9.55, 3.122, 14.853], [9.579, 8.515, 18.939], [2.407, 2.649, 22.316], [4.03, 8.056, 18.717], [7.656, 9.046, 22.741], [0.654, 9.047, 22.741], [9.731, 8.507, 16.814], [2.545, 3.743, 16.61], [2.41, 6.657, 18.638], [2.406, 7.9, 22.317], [4.158, 9.044, 22.74], [0.657, 3.798, 22.743], [5.188, 7.567, 15.09], [7.657, 1.355, 22.69], [1.409, 1.463, 16.292], [4.156, 1.353, 22.685], [2.407, 4.122, 20.927], [9.406, 1.401, 20.734], [5.908, 7.898, 22.313], [9.406, 7.899, 22.314], [8.054, 7.344, 18.652], [6.346, 7.935, 13.297], [6.355, 3.13, 13.825], [4.005, 8.657, 16.473], [1.084, 8.205, 18.436], [2.129, 6.854, 13.957], [4.622, 2.567, 18.392], [2.3, 0.623, 13.881], [6.556, 0.414, 11.54], [9.467, 7.54, 12.467], [8.268, 5.691, 16.356], [9.614, 5.614, 13.661], [7.83, 9.68, 16.223], [9.6, 1.13, 14.61], [9.282, 5.223, 18.225], [7.316, 1.685, 12.952]]}, "structure_after_r2SCAN": {"cell_angstrom": [10.5, 10.5, 28.0], "elements": "Si Si Si Si O Si O O O O O O O O Si O Si O O O O Si Si O Si O Si Si O Si O Si O O Si O O Si Si O Si O O O Si O Si O O O O O O O O Si O O O Si O O O O O O Si O O O Si O O O O Hf Hf Hf O O Hf O Hf O Hf O O Hf O O Hf Hf O O Hf Hf O O Hf Hf O O O O Hf O O Hf O Hf O O Hf O O O O O O O Hf O O O O Hf Hf O O O O O Hf Hf O O O O O O O O Hf Hf O Lu O Lu O O O Li O Li O O Lu Li Lu Li", "tags": "1011010101001010100110011001000000101001000111001101111100101101010111101222222221111221111221211111112211122121212122121112112122111222121222221111111111111111", "positions_angstrom": [[4.878, 0.005, 11.755], [0.029, 0.477, 6.248], [4.065, 2.751, 11.326], [1.452, 2.6, 9.627], [0.359, 4.674, 5.608], [10.233, 1.724, 11.874], [9.82, 3.483, 7.63], [0.572, 1.139, 13.066], [0.684, 6.24, 7.818], [7.925, 8.715, 11.912], [0.181, 1.954, 5.596], [3.672, 9.9, 7.9], [0.349, 6.809, 10.328], [10.15, 7.222, 5.619], [5.853, 3.658, 9.148], [7.643, 7.976, 5.697], [0.051, 5.663, 9.172], [6.54, 6.491, 7.495], [8.519, 3.264, 5.328], [4.158, 10.118, 10.363], [10.241, 8.194, 13.809], [5.299, 6.483, 8.507], [2.772, 0.63, 7.298], [4.157, 1.4, 12.23], [7.928, 10.166, 11.225], [7.267, 3.893, 7.55], [9.726, 9.904, 8.768], [5.354, 4.401, 13.375], [4.418, 3.445, 7.999], [9.18, 8.419, 6.124], [9.658, 9.838, 5.448], [4.358, 3.107, 6.429], [4.987, 6.878, 5.417], [2.139, 1.494, 8.526], [10.071, 4.08, 13.508], [1.559, 10.446, 6.456], [1.911, 9.257, 14.822], [0.732, 6.16, 6.188], [6.57, 6.749, 5.907], [5.139, 7.952, 9.188], [3.713, 6.039, 6.079], [9.44, 8.628, 7.743], [3.912, 6.239, 7.683], [5.235, 2.634, 10.228], [3.89, 9.011, 9.251], [4.333, 4.108, 12.154], [8.556, 4.02, 8.505], [9.779, 0.637, 7.692], [8.808, 0.88, 11.906], [6.189, 4.007, 16.31], [2.232, 6.563, 5.686], [0.29, 1.712, 10.324], [5.611, 5.246, 9.507], [1.518, 8.612, 11.995], [7.547, 3.359, 9.653], [1.235, 8.226, 10.453], [7.074, 5.351, 5.257], [8.817, 5.601, 8.828], [0.177, -0.045, 18.675], [9.993, 3.36, 6.019], [0.78, 4.184, 9.473], [2.616, 2.912, 10.676], [3.708, 4.437, 5.731], [0.436, 9.446, 9.725], [3.584, 1.677, 6.34], [6.316, 5.71, 13.282], [7.146, 3.866, 5.925], [4.39, 4.842, 14.626], [2.612, 8.089, 9.632], [8.406, 10.126, 9.673], [1.344, 8.259, 13.615], [5.812, 2.971, 5.695], [9.854, 3.318, 12.092], [0.633, 6.513, 22.489], [7.636, 6.512, 22.482], [4.136, 10.394, 21.012], [5.885, 2.558, 22.112], [7.635, 10.396, 21.013], [5.885, 4.029, 20.719], [9.387, 6.557, 20.526], [9.384, 2.558, 22.119], [5.763, 6.269, 17.459], [9.57, 6.797, 15.187], [7.343, 1.542, 17.199], [0.907, 9.948, 16.775], [5.886, 6.556, 20.526], [9.386, 4.029, 20.728], [2.486, 5.345, 15.083], [7.503, 4.556, 18.962], [3.978, 5.182, 18.946], [6.004, 7.873, 18.644], [7.636, 5.144, 21.009], [7.631, 3.706, 22.539], [0.733, 5.42, 18.925], [0.636, 5.146, 21.015], [6.364, 2.102, 15.525], [9.604, 0.493, 16.404], [2.856, 10.324, 17.3], [5.634, 4.236, 18.258], [0.493, 3.173, 15.997], [9.917, 3.061, 17.69], [4.786, 9.338, 12.81], [2.382, 1.309, 20.53], [2.384, 9.282, 20.728], [9.026, 1.281, 18.193], [0.341, 5.423, 16.1], [5.965, 9.112, 17.1], [0.633, 10.396, 21.015], [5.887, 1.306, 20.529], [6.345, 6.006, 15.587], [2.381, 6.56, 20.531], [4.544, 1.346, 15.493], [4.135, 5.144, 21.01], [7.398, 0.638, 14.577], [4.137, 6.511, 22.485], [7.675, 7.74, 14.841], [9.384, 9.28, 20.723], [4.136, 3.704, 22.538], [1.146, 4.038, 14.044], [5.886, 9.278, 20.722], [3.318, 1.787, 16.911], [8.049, 9.978, 18.79], [2.849, 6.697, 16.491], [0.634, 1.263, 22.49], [9.413, 3.112, 14.677], [9.556, 8.441, 18.743], [2.385, 2.558, 22.115], [4.002, 7.994, 18.554], [7.634, 8.954, 22.54], [0.632, 8.956, 22.54], [9.7, 8.467, 16.605], [2.45, 3.667, 16.417], [2.378, 6.572, 18.452], [2.384, 7.808, 22.116], [4.136, 8.953, 22.539], [0.635, 3.706, 22.542], [5.118, 7.53, 14.955], [7.635, 1.263, 22.489], [1.405, 1.366, 15.95], [4.134, 1.262, 22.484], [2.385, 4.03, 20.726], [9.384, 1.309, 20.532], [5.885, 7.806, 22.112], [9.384, 7.807, 22.112], [8.019, 7.293, 18.469], [6.266, 7.903, 13.186], [6.254, 3.088, 13.675], [3.954, 8.608, 16.35], [1.045, 8.123, 18.249], [1.992, 6.797, 13.822], [4.632, 2.52, 18.138], [2.02, 0.689, 14.054], [6.448, 0.351, 11.418], [9.332, 7.337, 12.305], [8.253, 5.677, 16.205], [9.515, 5.599, 13.471], [7.774, 9.653, 16.089], [9.391, 1.089, 14.42], [9.292, 5.127, 18.028], [7.193, 1.692, 12.784]]}, "run_times": ["melt and quench of 2 cells with the learned potential PET-MAD, 64 runs (160 atoms): 1,886 to 5,383 s each on 4 vCPUs (AMD EPYC, Intel Xeon).", "r²SCAN relaxation, 128 runs (160 atoms): 102 to 1,441 s each on 16 vCPUs (AMD EPYC, Intel Xeon).", "HSE06 single point, 4 runs (160 atoms): 375 to 519 s each on 16 vCPUs (AMD EPYC)."]}